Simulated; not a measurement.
{"formula": "Ra3MnSn2O9", "space_group": "P-3m1", "property": "Bader charges", "method": {"name": "r²SCAN+U (U = 1.7 eV on Mn), with Bader's analysis of the density", "program": "our DFT code", "known_error": "In our tests on over 100 crystals, our DFT code's and VASP's mean charges of an element differed by 0.01 e in the median, and by about 0.3 e at most, in perchlorates, where our DFT code's match a calculation with all the electrons."}, "notes": ["Sites are numbered by element in the order of the structure's list, and are given only where an element's atoms differ by 0.05 e or more.", "A Bader charge is not an oxidation state: in a salt it's usually smaller, and in an alloy it also counts how the atoms share the space.", "Our own script averages the atoms' charges, and gives any maximum of the density on a bond between two like atoms of a non-metal or metalloid to those atoms.", "The values leave out spin–orbit coupling.", "The remaining notes are on the crystal's structure and ground state.", "Nearly all the compounds of Ra from which the hull is built are copies of like elements' compounds, so a missing competing phase is likelier than usual.", "In our tests on oxides, the gap in r²SCAN with a U missed measured ones by 0.5 eV on average, and was about as often too wide as too narrow.", "r²SCAN+U can choose the wrong magnetic order, or give one to a crystal that really has none."], "caution": "The crystal's structure or ground state is in some doubt; see the notes after the results.", "values": {"mean_charges_e": {"Ra": 1.61, "Mn": 2.0, "Sn": 2.54, "O": -1.32}, "charges_of_unlike_sites_e": {"O1": -1.38, "O2": -1.3}, "mean_basin_volumes_Å3": {"Ra": 23.1, "Mn": 7.2, "Sn": 9.9, "O": 12.5}}, "structure": {"cell": {"a": 5.817, "c": 7.121}, "sites": [["Ra", "1a", 0, 0, 0], ["Ra", "2d", "1/3", "2/3", 0.3369], ["Mn", "1b", 0, 0, 0.5], ["Sn", "2d", "1/3", "2/3", 0.8279], ["O", "3e", 0.5, 0, 0], ["O", "6i", 0.1608, 0.8392, 0.6603]], "relaxed_in": "r²SCAN+U (U = 1.7 eV on Mn)", "starting_structure": "a guess, made by putting other elements into a structure that a learned potential had relaxed, and scaling its cell"}, "ground_state": {"method": "r²SCAN+U", "program": "our DFT code", "energy_above_hull_meV_per_atom": 86, "magnetic_order": "antiferromagnetic", "kind_of_order_is_decided_in_this_method": false}, "notes_on_the_results": {"notes": ["The remaining notes are on the crystal's structure and ground state.", "The magnetic order is undecided, since the lowest states are too close to rank with confidence.", "The gap depends on the order: in r²SCAN+U and on the same k-points, another state, with a net moment of 3.0 μB per formula unit, has a gap that is 0.25 eV narrower."]}, "run_times": {"this_property": ["Our DFT code, r²SCAN+U single point with Bader charges (30 atoms, 144 k-points, spin-polarised): 2.7 min on 16 vCPUs (Intel Xeon)."]}}